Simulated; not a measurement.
{"material": "amorphous SiO₂/largely crystalline HfO₂ with an oxide layer of Eu, at 3.6×10¹⁴ cations/cm²", "family": "thinner and thicker dipole layers between amorphous silica and largely crystalline hafnia", "design": {"dopant": "Eu", "codopant": null, "share": 50, "cations": 4}, "added_cations_1e14_per_cm2": {"Eu": 3.63}, "method": "Learned potentials made this structure. NEP89 quenched the two films, and PET-MAD relaxed them, and then, with every mass set to 25 u, melted the middle of the stack at 5000 K, held it at 3200 K for 4.5 ps, cooled it to 1400 K in 9 ps and then to 100 K, and relaxed it. r²SCAN in VASP at 420 eV (PAW, Γ point, dipole correction) then relaxed it for up to 12 steps, towards 0.12 eV/Å. Atoms tagged 0 stayed where the potentials put them, and those tagged 2 moved as one body. A threshold shift is the vacuum step of a blank, which is the same stack with a layer of HfO₂, less this stack's. The learned potential is poor for open 4f shells, so it melted Y in place of Eu, and only the DFT relaxation tells the two apart. There Eu is trivalent, with its 4f electrons held in the core, so their levels are left out of the gap. Our DFT code has no PAW file of Eu, Gd or Yb with 4f in the core, so VASP calculated these cells. The undoped ones are our DFT code's. The blank's layer has as many cations as this one. What HSE06 adds to the blank is taken from a blank with eight. No cell was tested for whether bonds still join the silica to the hafnia.", "check_against_measurements": "At this dose the method failed its check. With La, Al and Y, mean shifts from the blank were 0.165 V off, where predicting no shift gives 0.166, though the three came out in the measured order. From the stack with no layer, which wasn't the check's zero, they were 0.05 V off. The measured values were interpolated or scaled from other doses, and the other elements and quantities are unchecked at this one. No measured shift was compared for Eu.", "limits": "There is no silicon channel, gate metal or fixed charge, and the layer was put at the interface by hand. The potentials have no explicit long-range electrostatics. PET-MAD's energies favour large dipoles more than r²SCAN's do, so it probably exaggerates differences between layers. The slab's free faces can set its gap. The melt's height is fixed by an assumed volume for each oxide, which the added thickness mostly repeats.", "note": "This is one small glass. Its step scatters from glass to glass by 0.6 to 1.2 V, depending on the layer, so only the mean of many is a prediction. A state's shares are of its weight inside VASP's PAW spheres, and another division would give other shares.", "zero_of_the_shifts": "The blank only adds HfO₂ to HfO₂, which should shift nothing, yet its vacuum step lies 0.21 ± 0.05 V from that of the stack with no layer, for an unknown cause. So the zero of these shifts is unsure by about that much, and those from the blank were mostly more negative than the measured ones.", "threshold_shift_of_all_cells_V": {"mean": -0.26, "standard_error": 0.078, "cells": 127, "mean_from_the_stack_with_no_layer": -0.049}, "r2SCAN": {"vacuum_step_hafnia_less_silica_eV": -0.593, "slab_gap_eV": 3.874, "highest_filled_state_shares": {"O": 0.91, "Si": 0.0, "Hf": 0.06, "Eu": 0.03}, "lowest_empty_state_shares": {"O": 0.22, "Si": 0.0, "Hf": 0.6, "Eu": 0.18}, "threshold_shift_V": -0.214, "largest_force_left_eV_per_angstrom": 0.049, "dopants": {"Eu": {"effective_coordination_number": 5.45, "oxygen_bond_angstrom": 2.329, "share_of_its_oxygens_on_Si": 0.45, "share_of_its_oxygens_on_Hf": 0.85}}, "Si_O_Si_bridges": 42, "oxygens_on_one_Si": 12, "O_O_bonds": 0}, "HSE06_on_that_structure": {"slab_gap_eV": 4.94}, "structure_from_the_learned_potentials": {"cell_angstrom": [10.5, 10.5, 28.0], "elements": "O Si Si O O Si Si O O Si O O Si O O O O O Si O O O O O O O O O Si O O Si O O O Si Si O O O Si O O O Si O O Si O O Si Si Si O Si O O O O Si O O Si Si Si O Si Si O O O O Hf Hf O Hf Hf O O O Hf Hf O O O O O O O O O O Hf O O O Hf Hf Hf O O O O O O Hf O Hf O O O O O O O O O Hf Hf Hf O O O Hf O O O Hf O O Hf Hf Hf O O Hf O O Hf O O Hf O Hf O Eu O Eu Eu O O Eu O O", "tags": "1000101111101001001100001010101011101111000010000101110001101010001001101211121122121222121222211212211122211212112222212111111212112122221111221111111111", "positions_angstrom": [[10.242, 0.144, 9.994], [2.773, 7.508, 6.236], [5.548, 6.995, 7.04], [3.584, 1.217, 7.981], [2.952, 0.798, 10.688], [3.217, 6.475, 8.746], [9.907, 5.522, 10.769], [2.613, 4.938, 13.709], [4.911, 10.099, 9.64], [2.527, 10.346, 17.419], [7.515, 2.579, 9.518], [2.497, 7.604, 7.835], [2.642, 0.821, 12.302], [8.548, 8.969, 6.078], [0.393, 4.509, 6.815], [9.167, 10.271, 12.474], [6.854, 7.806, 7.552], [10.115, 5.268, 9.178], [4.093, 1.014, 9.541], [2.714, 8.653, 17.328], [9.142, 8.653, 8.648], [6.147, 5.694, 6.278], [2.276, 0.732, 5.848], [8.913, 0.657, 7.615], [0.921, 5.943, 11.271], [10.33, 0.14, 5.471], [1.099, 0.213, 12.419], [8.212, 4.478, 7.522], [10.238, 0.565, 11.55], [4.796, 1.503, 5.698], [9.13, 4.463, 11.661], [2.027, 4.667, 6.768], [3.571, 6.527, 10.351], [6.498, 9.89, 11.927], [4.953, 2.318, 10.055], [0.05, 9.358, 9.069], [6.046, 3.432, 9.608], [3.513, 10.449, 13.34], [5.983, 9.205, 14.24], [0.75, 8.032, 12.898], [6.69, 4.342, 6.979], [7.545, 0.778, 5.355], [4.416, 7.71, 6.084], [2.776, 3.269, 6.359], [6.242, 9.547, 10.387], [5.593, 3.934, 8.121], [2.401, 5.958, 5.8], [9.656, 5.201, 7.63], [9.346, 6.672, 7.019], [0.34, 3.528, 13.521], [8.824, 0.057, 6.083], [1.948, 3.43, 13.764], [0.427, 7.508, 11.421], [0.864, 8.386, 10.12], [1.202, 10.078, 6.176], [2.55, 5.073, 8.256], [4.798, 6.534, 8.4], [9.309, 7.049, 11.173], [5.939, 4.895, 10.403], [6.364, 1.635, 6.112], [8.264, 2.542, 13.334], [6.475, 1.238, 7.694], [9.526, 3.175, 12.608], [3.366, 1.736, 6.466], [7.773, 1.135, 8.677], [0.888, 9.844, 7.766], [5.189, 6.369, 10.747], [8.456, 7.984, 7.344], [6.737, 3.186, 5.867], [5.228, 6.383, 12.374], [7.455, 10.345, 9.619], [1.851, 8.677, 5.582], [6.101, 0.793, 17.294], [4.554, 2.269, 22.22], [9.769, 4.975, 19.027], [4.637, 4.695, 18.16], [9.586, 0.887, 17.147], [2.803, 1.121, 22.644], [8.565, 8.328, 14.355], [5.893, 1.244, 15.371], [2.801, 10.187, 21.116], [6.306, 10.185, 21.114], [0.959, 0.105, 17.336], [4.554, 3.522, 20.638], [9.544, 0.533, 15.184], [6.306, 8.812, 22.584], [9.804, 8.811, 22.596], [8.065, 8.774, 20.633], [0.626, 8.406, 15.611], [2.801, 6.373, 22.645], [6.447, 4.648, 19.011], [4.554, 0.798, 20.829], [9.801, 4.931, 21.12], [8.053, 6.05, 20.825], [6.305, 1.12, 22.643], [5.239, 9.362, 16.822], [4.472, 8.573, 18.475], [4.553, 7.52, 22.216], [4.22, 9.312, 14.93], [1.045, 8.774, 20.633], [8.056, 3.524, 20.636], [7.774, 1.896, 17.874], [5.022, 3.61, 14.037], [7.847, 10.141, 16.948], [1.053, 0.801, 20.827], [2.8, 4.933, 21.123], [4.552, 6.047, 20.83], [4.281, 2.654, 15.578], [6.201, 9.854, 19.009], [6.305, 3.562, 22.591], [3.19, 10.4, 18.907], [8.056, 0.801, 20.824], [2.777, 4.644, 18.929], [7.982, 4.754, 16.7], [1.052, 3.522, 20.64], [2.799, 8.813, 22.584], [6.303, 6.372, 22.643], [8.056, 2.268, 22.218], [6.303, 4.934, 21.12], [0.911, 4.324, 18.184], [4.554, 8.772, 20.633], [6.579, 6.334, 14.632], [3.385, 0.508, 16.213], [7.991, 8.904, 18.484], [3.62, 7.401, 14.702], [8.843, 7.471, 17.429], [4.298, 4.718, 16.201], [8.055, 7.52, 22.216], [10.245, 2.787, 17.598], [9.799, 3.56, 22.594], [8.325, 6.401, 15.662], [10.172, 9.384, 14.164], [1.05, 7.521, 22.217], [1.054, 5.902, 17.013], [9.8, 6.368, 22.645], [9.804, 10.182, 21.118], [9.803, 1.117, 22.645], [1.051, 6.048, 20.829], [4.704, 5.556, 14.255], [2.303, 2.87, 15.248], [4.981, 2.563, 17.535], [8.164, 3.809, 18.357], [2.803, 3.562, 22.595], [1.052, 2.267, 22.222], [2.596, 2.4, 12.681], [7.347, 0.643, 13.743], [9.613, 9.924, 18.851], [1.347, 6.494, 14.677], [0.598, 7.979, 17.699], [6.112, 7.813, 10.48], [10.077, 2.145, 11.467], [6.951, 7.838, 12.903], [4.866, 6.719, 18.176], [9.807, 5.88, 14.633]]}, "structure_after_r2SCAN": {"cell_angstrom": [10.5, 10.5, 28.0], "elements": "O Si Si O O Si Si O O Si O O Si O O O O O Si O O O O O O O O O Si O O Si O O O Si Si O O O Si O O O Si O O Si O O Si Si Si O Si O O O O Si O O Si Si Si O Si Si O O O O Hf Hf O Hf Hf O O O Hf Hf O O O O O O O O O O Hf O O O Hf Hf Hf O O O O O O Hf O Hf O O O O O O O O O Hf Hf Hf O O O Hf O O O Hf O O Hf Hf Hf O O Hf O O Hf O O Hf O Hf O Eu O Eu Eu O O Eu O O", "tags": "1000101111101001001100001010101011101111000010000101110001101010001001101211121122121222121222211212211122211212112222212111111212112122221111221111111111", "positions_angstrom": [[10.26, 0.171, 9.962], [2.773, 7.508, 6.236], [5.548, 6.995, 7.04], [3.584, 1.217, 7.981], [2.932, 0.821, 10.659], [3.217, 6.475, 8.746], [9.906, 5.57, 10.758], [2.652, 5.024, 13.58], [4.887, 10.098, 9.584], [2.555, 10.52, 17.247], [7.518, 2.574, 9.52], [2.497, 7.604, 7.835], [2.628, 0.875, 12.271], [8.548, 8.969, 6.078], [0.393, 4.509, 6.815], [9.157, 10.284, 12.392], [6.854, 7.806, 7.552], [10.115, 5.268, 9.178], [4.084, 1.019, 9.53], [2.777, 8.84, 17.091], [9.142, 8.653, 8.648], [6.147, 5.694, 6.278], [2.276, 0.732, 5.848], [8.913, 0.657, 7.615], [0.92, 5.983, 11.268], [10.33, 0.14, 5.471], [1.07, 0.311, 12.404], [8.212, 4.478, 7.522], [10.218, 0.625, 11.508], [4.796, 1.503, 5.698], [9.095, 4.528, 11.628], [2.027, 4.667, 6.768], [3.566, 6.534, 10.342], [6.458, 9.93, 11.854], [4.96, 2.31, 10.046], [0.05, 9.358, 9.069], [6.048, 3.43, 9.607], [3.485, 10.476, 13.285], [5.964, 9.238, 14.151], [0.764, 8.131, 12.858], [6.69, 4.342, 6.979], [7.545, 0.778, 5.355], [4.416, 7.71, 6.084], [2.776, 3.269, 6.359], [6.216, 9.549, 10.328], [5.593, 3.934, 8.121], [2.401, 5.958, 5.8], [9.656, 5.201, 7.63], [9.346, 6.672, 7.019], [0.366, 3.608, 13.418], [8.824, 0.057, 6.083], [1.971, 3.533, 13.676], [0.444, 7.552, 11.412], [0.891, 8.397, 10.094], [1.202, 10.078, 6.176], [2.55, 5.073, 8.256], [4.798, 6.534, 8.4], [9.32, 7.107, 11.151], [5.947, 4.9, 10.378], [6.364, 1.635, 6.112], [8.264, 2.638, 13.324], [6.475, 1.238, 7.694], [9.513, 3.247, 12.572], [3.366, 1.736, 6.466], [7.773, 1.135, 8.677], [0.888, 9.844, 7.766], [5.198, 6.385, 10.697], [8.456, 7.984, 7.344], [6.737, 3.186, 5.867], [5.261, 6.424, 12.312], [7.45, 10.33, 9.58], [1.851, 8.677, 5.582], [6.14, 0.973, 17.181], [4.592, 2.441, 22.01], [9.804, 5.132, 18.849], [4.678, 4.843, 18.029], [9.618, 1.049, 17.003], [2.841, 1.293, 22.434], [8.588, 8.474, 14.337], [5.882, 1.395, 15.28], [2.839, 10.359, 20.907], [6.344, 10.357, 20.905], [1.002, 0.328, 17.191], [4.592, 3.694, 20.429], [9.624, 0.674, 15.059], [6.344, 8.984, 22.375], [9.842, 8.983, 22.387], [8.103, 8.946, 20.424], [0.628, 8.553, 15.576], [2.84, 6.545, 22.436], [6.501, 4.843, 18.827], [4.592, 0.97, 20.62], [9.839, 5.104, 20.911], [8.091, 6.222, 20.616], [6.343, 1.292, 22.434], [5.291, 9.537, 16.685], [4.5, 8.735, 18.296], [4.591, 7.692, 22.007], [4.233, 9.371, 14.859], [1.084, 8.946, 20.424], [8.094, 3.696, 20.427], [7.813, 2.052, 17.724], [5.027, 3.71, 13.936], [7.873, 10.317, 16.765], [1.091, 0.973, 20.618], [2.838, 5.105, 20.914], [4.59, 6.219, 20.621], [4.294, 2.784, 15.483], [6.234, 10.029, 18.834], [6.343, 3.734, 22.382], [3.193, 10.519, 18.75], [8.094, 0.973, 20.615], [2.82, 4.81, 18.774], [8.01, 4.878, 16.55], [1.09, 3.695, 20.431], [2.837, 8.985, 22.375], [6.342, 6.544, 22.434], [8.094, 2.44, 22.009], [6.342, 5.106, 20.911], [0.954, 4.421, 18.082], [4.593, 8.944, 20.424], [6.599, 6.425, 14.561], [3.434, 0.696, 16.073], [8.002, 9.081, 18.287], [3.665, 7.472, 14.615], [8.853, 7.613, 17.316], [4.308, 4.839, 16.089], [8.093, 7.692, 22.007], [10.254, 2.935, 17.482], [9.837, 3.732, 22.385], [8.342, 6.539, 15.562], [10.217, 9.493, 14.113], [1.088, 7.693, 22.008], [1.092, 6.026, 16.95], [9.838, 6.54, 22.436], [9.842, 10.354, 20.909], [9.841, 1.289, 22.436], [1.089, 6.22, 20.62], [4.735, 5.651, 14.173], [2.304, 3.032, 15.188], [5.028, 2.72, 17.431], [8.21, 3.956, 18.198], [2.841, 3.734, 22.386], [1.091, 2.439, 22.013], [2.626, 2.453, 12.644], [7.352, 0.68, 13.72], [9.638, 10.079, 18.662], [1.387, 6.564, 14.671], [0.639, 8.119, 17.729], [6.11, 7.827, 10.39], [10.017, 2.2, 11.412], [7.048, 7.875, 12.792], [4.859, 6.882, 17.996], [9.788, 6.004, 14.5]]}, "run_times": ["melt and quench of 2 cells with the learned potential PET-MAD, 64 runs (154 atoms): 1,886 to 5,614 s each on 4 vCPUs (AMD EPYC, Intel Xeon).", "r²SCAN relaxation in VASP, 127 runs (154 atoms): 874 to 3,984 s each on 16 vCPUs (AMD EPYC, Intel Xeon).", "HSE06 single point in VASP, 4 runs (154 atoms): 1,485 to 1,872 s each on 16 vCPUs (AMD EPYC, Intel Xeon)."]}